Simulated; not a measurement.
{"formula": "MgCuAu3", "space_group": "C2/c", "property": "orbital make-up of the electronic states", "method": {"name": "r²SCAN, with Löwdin's projections of the states", "program": "our DFT code", "known_error": "In our tests on 61 crystals, our DFT code and VASP agreed within 0.05 eV on a centre and 1 point on a share nine times in ten, but another choice of orbitals often changes a share by 10 to 60% of itself, and typically moves a centre by 0.1 eV, or by 0.3 for an early metal's d and 0.7 for a metal's p."}, "notes": ["Our DFT code projects the states on free atoms' orbitals, made orthogonal by Löwdin's method, and our own script averages over energy, so counts and shares are approximate.", "A shell's centre is the mean energy of the middle 80% of its filled states, over all its element's atoms, and its marks are the means around their 10% and 90% points. Its count includes its share of the bonds, so a formally empty shell has one too.", "Energies are from the Fermi level, and states are counted down to −12 eV. A shell may have gaps between its marks, so its centre is a mean and needn't be a level. Weight in a distant band can pull a mark far out, and the centre too.", "Densities of states are of both spins, and are converged to about 5%, except beside narrow peaks and in dips. Those at the Fermi level are averaged over about 0.1 eV, so beside a steep edge they take in its tail.", "These states are calculated without spin–orbit coupling, which would split Au 5d."], "caution": "Some of these results are doubtful; see the notes after them.", "values": {"filled_shells": {"Cu 3d": {"electrons_per_atom": 9.8, "centre_eV": -2.54, "lower_mark_eV": -4.2, "upper_mark_eV": -1.9}, "Au 5d": {"electrons_per_atom": 9.8, "centre_eV": -4.81, "lower_mark_eV": -6.4, "upper_mark_eV": -2.9}}, "states_at_the_fermi_level_per_eV_per_atom": 0.27, "mean_states_per_eV_per_atom_in_ranges_from_the_fermi_level": {"−1.5 to 0 eV": 0.3, "−0.3 to 0 eV": 0.28, "0 to 0.3 eV": 0.27, "0 to 1.5 eV": 0.25}, "shares_at_the_fermi_level_percent": {"Au 5d": 14, "Cu 3d": 7, "the rest": 79}, "states_at_the_fermi_level_per_eV_per_atom_of_its_element": {"Cu 3d": 0.094, "Au 5d": 0.065}}, "structure": {"cell": {"a": 4.737, "b": 14.815, "c": 4.733, "beta": 102.84}, "sites": [["Mg", "4e", 0, 0.1522, 0.25], ["Cu", "4e", 0, 0.3529, 0.25], ["Au", "4e", 0, 0.5555, 0.25], ["Au", "4e", 0, 0.7492, 0.25], ["Au", "4e", 0, 0.9425, 0.25]], "relaxed_in": "r²SCAN", "starting_structure": "a calculated one from the Alexandria database"}, "ground_state": {"method": "r²SCAN", "program": "our DFT code", "energy_above_hull_meV_per_atom": 41, "magnetic_order": "none"}, "notes_on_the_results": {"notes": ["Within 1.5 eV of the Fermi level the density of states, per eV and atom and averaged over about 0.1 eV, is highest (0.34) at the lower end of that range. Within 1.5 eV of the Fermi level it is lowest (0.23) at +1.30 eV.", "The rest of the states lies in shells that aren't named, such as most elements' outer s, or in no orbital, as between the atoms. At the Fermi level it is so large that the named shells are a poor description. Most metals' empty p shells aren't projected on, so their neighbours' counts and shares take in part of that weight."]}, "run_times": {"this_property": ["Our DFT code, r²SCAN single point with density of states (10 atoms, 8×8×8 k-mesh, 3,150-point k-mesh for the density of states): 68 s on 16 vCPUs (AMD EPYC)."]}}